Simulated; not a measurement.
{"formula": "Cu2GaAlO4", "space_group": "P-3m1", "property": "point defect", "of": {"defect": "N on O's site", "site": ["O", "2d", "1/3", "2/3", 0.0905]}, "method": {"name": "r²SCAN supercell at one k-point, searched from several starting structures in PBEsol, corrected for its size, and set against HSE06's band edges", "program": "VASP 6.6.1, with our DFT code for the band edges and the permittivity, and pydefect 0.10.1 for the correction", "known_error": "Twenty-four acceptors' levels were 0.26 eV from measured ones on average, and mostly too deep, and localised holes were up to 0.8 eV too deep; formation energies were 0.5 eV off for Schottky and Frenkel pairs, nearly all in halides, and a like calculation of neutral oxygen vacancies was 0.8 eV off."}, "notes": ["Charges from +1 to −1 were calculated, in a supercell of 96 atoms whose images lie 10.1 Å apart. There, at one mean-value k-point, away from Γ, VASP relaxed nine defect structures with PBEsol, and then, with r²SCAN, the best at each charge that the defect held. A relaxation stops, often at its first step in the second functional, once it is predicted to gain under 4 meV more in the first or 8 meV in the second, and that gain is counted. One that runs out of steps may have up to 50 meV left. The size correction (after Kumagai and Oba) uses a static permittivity of 6.8 to 10.7 by axis. Of two sites it is on the one that is lowest at a charge of −1, by 0.52 eV in PBEsol. Its other charges were started only there, and on another site its levels may differ.", "N₂ and O₂ are taken as no richer than at 1000 K and 1 bar, and all else is at 0 K.", "The remaining notes are on the crystal's structure and ground state.", "r²SCAN binds monovalent Cu in oxides too weakly against divalent Cu and the metal, by about 0.1 eV for each Cu atom in our test against measurement. So it makes Cu₂O unstable against CuO and Cu, though the real one is stable.", "r²SCAN puts Cu's and Ag's filled d levels too high, so such a compound's gap is typically 0.8 to 1.5 eV too narrow, and can close."], "caution": "Some of these results are doubtful; see the notes after them.", "values": {"host_band_gap_eV": 2.89, "stable_charges": [0, -1], "further_charges_may_be_stable": true, "transition_levels": [{"charges": "0/-1", "above_valence_band_eV": 0.7, "below_conduction_band_eV": 2.19, "kind": "hole localised at the defect"}], "formation_energy_with_fermi_level_at_valence_band_top_eV": {"0": 3.68, "-1": 4.38}, "formation_energy_with_fermi_level_in_mid_gap_eV": 2.94, "growth_for_these_energies": {"favours_the_defect": "most", "chemical_potentials_from_elements_at_0_K_eV": {"N": -1.03, "O": -1.64}, "in_equilibrium_with": ["the phases into which the crystal would decompose, in its place", "elemental Cu", "N₂ gas at 1000 K and 1 bar", "solid CuGaO₂ from the Materials Project", "solid Ga₂O₃ from the Materials Project"]}, "unpaired_electrons": {"0": 1, "-1": 0}}, "structure": {"cell": {"a": 2.905, "c": 11.375}, "sites": [["Cu", "2d", "1/3", "2/3", 0.2534], ["Ga", "1a", 0, 0, 0], ["Al", "1b", 0, 0, 0.5], ["O", "2d", "1/3", "2/3", 0.0905], ["O", "2d", "1/3", "2/3", 0.4167]], "relaxed_in": "r²SCAN", "starting_structure": "a calculated one from the Open Quantum Materials Database"}, "ground_state": {"method": "r²SCAN", "program": "our DFT code", "energy_above_hull_meV_per_atom": 10, "magnetic_order": "none"}, "notes_on_the_results": {"notes": ["Aligned by the mean electrostatic potential, HSE06's valence-band top lies 0.84 eV below r²SCAN's, and its conduction-band bottom 0.31 eV above r²SCAN's, whose gap is 1.74 eV with the supercell's settings. Unless it is said below, a deep level stays put while those edges move, so its depth changes by that edge's shift.", "At the level (0/−1) the hole is localised on a single Cu (one with 1 N and 1 O neighbours). Its energy is taken from the orbital that it empties, in the distorted cell with that orbital filled, since r²SCAN would spread it out, and moves with the valence-band top from r²SCAN to HSE06. In our tests holes that spread this far over their neighbours came out 0.2 to 0.3 eV too deep in a cell of the usual size. It isn't known whether the defect can turn positive, since no starting structure put a second hole into the first one's distortion.", "At a charge of −1, it has 1 Cu at 1.81 Å and 3 Ga at 1.92 Å, where O had 1 Cu at 1.85 Å and 3 Ga at 1.97 Å. At a charge of 0 the defect has the localised hole. 29% of its orbital is on one Cu, with 28% in all on three more Cu, up to 5.0 Å away. The first Cu's bond to N, of 1.81 Å, shortens by 0.01 Å, and its bond to O, of 1.87 Å, hardly changes.", "These energies put the crystal 10 meV per atom above its competing phases of other formulas, which is within the functional's error, so it is taken as level with them, which narrows the chemical potentials' range or fixes them.", "The following capture's numbers are only for information, and aren't settled, since the carrier is loosely trapped, and in GaN such a one's emission came out 0.8 eV too low. At a charge of 0 the defect can capture an electron from the conduction-band bottom, which frees 2.19 eV. The atoms then move, by 0.5 amu^½ Å in mass-weighted distance, and give 0.21 eV to phonons, so the emission peaks at 1.97 eV. Of that relaxation, 0.13 eV is the correction for the cell's size, mostly for the ions' polarisation beyond it. The motion and its forces are only those within the cell. By the forces that set off that motion, the phonons' mean energy is 92 meV, and so the Huang–Rhys factor is 2.3. That makes the band 0.33 eV wide at half its height in the cold, and 0.34 eV at 300 K. The two states' parabolas cross 4.5 eV up, which is the classical barrier to capture without light. Any error in HSE06's gap passes into these energies.", "Only the nearest neighbours are listed, so longer bonds may be left out. HSE06 often makes so wide a gap too narrow, by a few tenths of an eV or, in the widest, by over 2 eV, so levels may lie further from one edge or both than is given, and one just inside the true gap may be missed. The edges' error also passes into the formation energies of charged states, and of those with a shallow or localised carrier."]}, "run_times": {"this_property": ["Our DFT code, r²SCAN single point (8 atoms, 128 k-points): 5 s on 4 vCPUs (AMD EPYC).", "Our DFT code, HSE06 single point with band energies (8 atoms, 128 k-points, bands at 3 k-points): 24 s on 16 vCPUs (AMD EPYC).", "Our DFT code, r²SCAN single point with band energies (8 atoms, 300 k-points, bands at 4 k-points): 7 s on 4 vCPUs (AMD EPYC).", "Our DFT code, r²SCAN DFPT Γ-point phonons, permittivity and Born charges with their ground state (8 atoms, 225 k-points, further k-points of its own for the field's response): 20 s on 16 vCPUs (AMD EPYC).", "pydefect, finite-size charge corrections, 12 runs: 2 to 3 s each on 4 vCPUs (AMD EPYC), summing to 34 s.", "Its runs, timed or not, include those on the perfect crystal, and any on an element, but not those behind its hull of competing phases."]}}